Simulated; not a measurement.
{"property": "core-level binding energies and their shifts (XPS)", "surface": "bare Rh(111)", "species": "SiH4 (silane), after a reaction on the surface. It is split into SiH (bonded to the surface's Rh) and 3 × H (bonded to the surface's Rh). Within the adsorbate 3 Si–H bonds opened.", "structure_from": "r²SCAN+rVV10 in our DFT code relaxed it, after a search with a learned potential. That search was for the whole adsorbate and met this product on the way, so other products may lie lower, and the barrier to it wasn't calculated. In that functional it lies at -3.90 eV from the clean slab and the free adsorbate.", "series": ["Core levels of the products of the adsorption of the hydrides of Si, P, S and Cl on bare Rh(111), changing the element", "Core levels of the products of the adsorption of the chlorosilanes on bare Rh(111), changing the number of Cl", "Core levels of the products of the adsorption of the dimethylaminosilanes on bare Rh(111), changing the number of amino groups", "Core levels of the products of the adsorption of SiHx on bare Rh(111), changing the number of H", "Core levels of the products of the adsorption of the compounds SiX4 on bare Rh(111), changing the ligands", "Core levels of the products of the adsorption of the compounds MH4 on bare Rh(111), changing the central atom M", "Core levels of the products of the adsorption of SiH4 on the close-packed faces of bare metals, changing the metal"], "slab": "The slab was cut from the bulk crystal, with 4 atomic layers. The lowest 2 are held at the bulk's places. Here its cell has 64 Rh, Si and 4 H in all, on 0.99 nm², which makes 1.01 of the added species per nm².", "definition": "A binding energy is the energy that takes one electron out of that atom's core shell, with the other electrons relaxed and the nuclei held, as in the main line of an X-ray photoelectron spectrum (XPS). It counts from the Fermi level. For a shift from a gas, the clean face's work function is added. A shift is this line less the other, so that a positive one is a higher binding energy. Its initial-state part is the change in the depth of the shell's Kohn–Sham level without a hole, and its final-state part is the rest, which is negative where the hole is better screened. Satellites, multiplets and vibrations are left out.", "method": "Plane-wave PAW DFT in VASP 6.6.1, in r²SCAN, RPBE and PBEsol, all on that one structure, with a cutoff of 450 eV, real-space projectors, Gaussian smearing of 0.15 eV, a Γ-centred 3×3 mesh, and the Coulomb kernel cut off across the vacuum. The PAW files are Rh, Si_GW and H. Each energy is the difference of two self-consistent total energies, with and without the hole (ΔSCF). The hole is spherical and has no spin, and the rest of the core is frozen. The runs have no spin. The electron goes to the Fermi level. Our own classical correction, for a charge and its mirror image with the calculated dipole, takes out the repulsion of the hole's periodic images. Charges are Bader's, from critic2, and count the hole's own. They're only a rough guide to a shift, since a hole makes its atom's basin swell, and the border between two atoms of one element moves easily. So a species' gain of Bader electrons overstates what the hole draws from the slab, most of all where its atom is bonded to the surface. A bond here is a distance within about 0.4 Å of the sum of two covalent radii. For H that is 0.3 Å, so a line's fragment may be named without an H that bridges to the surface.", "scale": "The calculation gives only differences, so each functional is made to match one measured line of each element, which no shift depends on: Si 2p3/2 at 107.1 eV in SiH4 gas (our estimate from the 107.3 eV that Ozaki et al., 2016 give for Si 2p, which we take for the doublet's centre); Rh 3d5/2 at 307.2 eV from the Fermi level in rhodium (as given by the X-Ray Data Booklet).", "known_errors": "Our lab check was on faces of metals, clean and with atoms or small molecules. r²SCAN missed 19 measured shifts of the substrate's own top atoms by 0.07 eV on average, or 20% of their mean size (RPBE by 0.06 eV and PBEsol by 0.06 eV), and by 0.1 at most, and had the right sign in 15 of the 15 of 0.2 eV or more. It missed 34 binding energies by 0.20 eV on average, or 0.05% (RPBE by 0.26 eV and PBEsol by 0.27 eV), and by 0.7 at most. In a change of those from one species or surface to another it missed by 0.29 eV, or 23% of the changes' mean size. That met our own marks. It had no case like this one, with such a species on this sort of substrate, so these values' errors may be larger. On the molecules by which we chose the PAW files, r²SCAN's shifts differed on average from those of all-electron PySCF, whose whole core relaxes, by 0.18 eV for Si (7%; 6 molecules; 0.11 eV in the final-state part alone). No all-electron calculation has tested the frozen core of Rh. In tests on Al, Cu or Ru, a line moved by 0.02 eV on average and 0.07 at most with the holes twice as far apart, at the same coverage (6 holes, in PBEsol); by 0.01 eV on average and 0.02 at most with a finer k-mesh (6 holes, in PBEsol); by 0.04 eV on average and 0.14 at most with a cutoff of 600 eV and exact projectors (6 holes, in r²SCAN). At the top of a tall species the holes' distance moved one by 0.11 eV. No thicker slab of a metal was tested. No shift of a surface species from a free molecule was checked against measurements, and such a one also has the error of the face's vacuum level. The lines are for this coverage, and include the field of the species in the other cells. In three PBEsol tests outside metals, a quarter of the coverage moved a line by 0.14 to 0.37 eV, or 14 to 27% of the species' change to the vacuum level. A line also depends on its structure: bonds 0.02 Å shorter moved one molecule's Hf 4f by 0.22 eV.", "substrate": {"about": "Its own lines are of a hole in a supercell of 64 atoms of the bulk crystal, at the slab's calculated lattice. The scales' crystals have lattices of their own, so even a pure metal's line can differ a little from the one that sets its scale.", "binding_energy_eV": {"Rh 3d5/2": {"r²SCAN": 307.22, "RPBE": 307.22, "PBEsol": 307.22}}, "clean_face's_work_function_eV": {"r²SCAN": 5.14, "RPBE": 4.97, "PBEsol": 5.29}, "work_function_with_the_species_in_r²SCAN_eV": 4.98}, "lines": [{"line": "Si 2p3/2", "atom": "Si1", "which_is": "Si in SiH, bonded to H, and to 3 Rh of the surface", "atoms_like_it_with_itself": 1, "bond_lengths_ang": {"H": [1.49], "surface Rh": [2.28, 2.28, 2.28]}, "height_over_the_clean_face's_outermost_heavy_atom_ang": 1.7, "binding_energy_eV": {"r²SCAN": 99.09, "RPBE": 99.17, "PBEsol": 99.27}, "shifts": [{"from": "free SiH4's Si bonded to 4 H", "eV": {"r²SCAN": -2.87, "RPBE": -2.96, "PBEsol": -2.54}, "initial-state_part_in_r²SCAN_eV": 1.17, "final-state_part_in_r²SCAN_eV": -4.04}], "in_r²SCAN": {"bader_charge_without_and_with_the_hole_e": [1.67, 0.46], "species'_gain_of_bader_electrons_with_the_hole": 1.87, "correction_for_the_hole's_images_already_included_eV": 0.0}}, {"line": "Rh 3d5/2", "atom": "Rh2", "which_is": "surface Rh bonded to H and 9 Rh, and to Si of the species", "atoms_like_it_with_itself": 3, "bond_lengths_ang": {"H": [1.78], "Rh": "2.67 to 2.76", "species Si": [2.28]}, "height_over_the_clean_face's_outermost_heavy_atom_ang": 0.1, "binding_energy_eV": {"r²SCAN": 307.07, "RPBE": 307.04, "PBEsol": 307.0}, "shifts": [{"from": "the substrate's own line", "eV": {"r²SCAN": -0.15, "RPBE": -0.18, "PBEsol": -0.21}, "initial-state_part_in_r²SCAN_eV": -0.41, "final-state_part_in_r²SCAN_eV": 0.26}], "in_r²SCAN": {"bader_charge_without_and_with_the_hole_e": [-0.33, -0.37], "correction_for_the_hole's_images_already_included_eV": 0.0}}, {"line": "Rh 3d5/2", "atom": "Rh3", "which_is": "surface Rh bonded to H and 9 Rh", "atoms_like_it_with_itself": 6, "bond_lengths_ang": {"H": [1.88], "Rh": "2.62 to 2.74"}, "height_over_the_clean_face's_outermost_heavy_atom_ang": 0.0, "binding_energy_eV": {"r²SCAN": 306.83, "RPBE": 306.82, "PBEsol": 306.82}, "shifts": [{"from": "the substrate's own line", "eV": {"r²SCAN": -0.39, "RPBE": -0.4, "PBEsol": -0.4}, "initial-state_part_in_r²SCAN_eV": -0.44, "final-state_part_in_r²SCAN_eV": 0.05}], "in_r²SCAN": {"bader_charge_without_and_with_the_hole_e": [0.0, -0.12], "correction_for_the_hole's_images_already_included_eV": 0.0}}], "agreement_of_the_functionals": {"shifts_whose_sign_they_agree_on": 3, "shifts_whose_sign_they_disagree_on": 0, "their_mean_span": "0.16 eV, or 14% of the shifts' mean size"}, "clean_face's_top_atoms'_binding_energies_in_r²SCAN_eV": ["Rh bonded to 9 Rh, 0.0 Å deep: 306.79", "Rh bonded to 12 Rh, 2.2 Å deep: 307.41"], "structure": {"about": "In Å, with z along the outward normal. The atoms with lines are numbered, and the rest of the species and the slab's nearest atoms follow.", "cell_ang": [[10.714, 0.0, 0.0], [-5.357, 9.279, 0.0], [0.0, 0.0, 20.0]], "atoms": ["Si1 0.00 0.00 0.00", "Rh2 -1.38 -0.79 -1.63", "Rh3 -3.99 -5.39 -1.71", "H 0.00 0.00 1.49", "H -2.69 -1.55 -0.69", "H -5.36 -6.17 -0.69", "Rh 1.38 -0.80 -1.62", "Rh 0.00 1.59 -1.63", "Rh -2.68 -3.13 -1.71", "Rh -2.68 -4.64 -3.89", "Rh -1.33 -5.42 -1.74", "Rh -5.35 -4.65 -3.88", "Rh -4.01 -6.97 -3.88", "Rh -5.35 -3.09 -1.73", "Rh -2.64 -7.72 -1.73", "Rh -4.05 -0.76 -1.70", "Rh -1.32 -2.32 -3.88", "Rh -2.66 0.00 -3.88", "Rh 0.00 -3.13 -1.73", "Rh -2.72 1.57 -1.72", "Rh 0.01 0.00 -3.86", "Rh -6.73 -5.39 -1.70", "H 2.68 -1.55 -0.68"]}, "run_times": ["the ground state of a slab in VASP, in PBEsol and then RPBE and then r²SCAN (69 atoms): 1,699 s on 16 vCPUs (AMD EPYC).", "a core hole of a slab in VASP, in PBEsol and then RPBE and then r²SCAN, 3 runs (69 atoms): 1,568 to 3,730 s each on 16 vCPUs (AMD EPYC)."]}